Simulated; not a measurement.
{"series": "insertion in a surface bond, as the face changes (reaction: GaCl(g) + H* → GaHCl*; crystal: GaN; cover of the other sites: H)", "what_changes": "the face", "about": "These values are gathered from the members' own records, and the series may have further members that aren't given here. A pair of members is compared in the methods that have both. The methods disagree on it if two put it in opposite orders, each by more than any stated margin, and it's otherwise too close to tell if one is within that margin. Signs are counted likewise. A percentage is null where the mean size is within the margin. Agreement between methods doesn't show that they're right.", "quantities": [{"quantity": "the barrier from the lowest earlier minimum on the surface to the saddle, in eV", "methods_and_checks": ["Plane-wave PAW DFT on slabs in the DFT code, with no zero-point terms. A learned potential proposed the structures, r²SCAN+rVV10 converged them, and any other method is a single point on those. This sort of step hasn't been checked against measurements. Where 17 of our saddles' energies from the gas were set against experiments, mostly for small molecules on silicon and metals, r²SCAN+rVV10 was off by 0.38 eV on average (70% of their mean size), and too low in 16. On the same structures the error was 0.30 eV (55%) in rev-vdW-DF2, 0.28 eV (51%) in RPBE. RPBE has no dispersion term, so can put a state that dispersion binds, as it does a large adsorbed molecule, far too high. The methods' agreement is therefore also counted without it."], "members": [{"member": "(000-1), at a surface N atom, with one top atom in four uncovered", "r²SCAN+rVV10": 1.77, "HSE06-D3(BJ)": 1.95, "rev-vdW-DF2": 1.81, "RPBE": 1.77, "ωB97M-V": 2.12}, {"member": "(0001), at a surface Ga atom, with one top atom in four uncovered", "r²SCAN+rVV10": 1.88, "HSE06-D3(BJ)": 2.0, "rev-vdW-DF2": 1.94, "RPBE": 1.69, "ωB97M-V": 2.16}], "agreement": {"margin": 0.03, "all methods but RPBE": {"on_each_member's_sign": {"agree": 2, "disagree": 0}, "on_each_pair's_order": {"agree": 1, "disagree": 0}}, "all methods": {"on_each_member's_sign": {"agree": 2, "disagree": 0}, "on_each_pair's_order": {"agree": 0, "disagree": 1}}, "HSE06-D3(BJ) against r²SCAN+rVV10": {"on_each_member's_sign": {"agree": 2, "disagree": 0}, "on_each_pair's_order": {"agree": 1, "disagree": 0}, "mean_difference": 0.15, "mean_absolute_difference_as_percent_of_the_mean_size": 8.2, "mean_absolute_difference_in_changes_between_members_as_percent_of_their_mean_size": 54.5}, "rev-vdW-DF2 against r²SCAN+rVV10": {"on_each_member's_sign": {"agree": 2, "disagree": 0}, "on_each_pair's_order": {"agree": 1, "disagree": 0}, "mean_difference": 0.05, "mean_absolute_difference_as_percent_of_the_mean_size": 2.7, "mean_absolute_difference_in_changes_between_members_as_percent_of_their_mean_size": 18.2}, "ωB97M-V against r²SCAN+rVV10": {"on_each_member's_sign": {"agree": 2, "disagree": 0}, "on_each_pair's_order": {"agree": 1, "disagree": 0}, "mean_difference": 0.315, "mean_absolute_difference_as_percent_of_the_mean_size": 17.3, "mean_absolute_difference_in_changes_between_members_as_percent_of_their_mean_size": 63.6}, "RPBE against r²SCAN+rVV10": {"on_each_member's_sign": {"agree": 2, "disagree": 0}, "on_each_pair's_order": {"agree": 0, "disagree": 1}, "mean_difference": -0.095, "mean_absolute_difference_as_percent_of_the_mean_size": 5.2, "mean_absolute_difference_in_changes_between_members_as_percent_of_their_mean_size": 172.7}}}, {"quantity": "the largest rise on the whole way from the reactants to the products, any desorption included, in eV", "methods_and_checks": ["Plane-wave PAW DFT on slabs in the DFT code, with no zero-point terms. A learned potential proposed the structures, r²SCAN+rVV10 converged them, and any other method is a single point on those. This sort of step hasn't been checked against measurements. Where 17 of our saddles' energies from the gas were set against experiments, mostly for small molecules on silicon and metals, r²SCAN+rVV10 was off by 0.38 eV on average (70% of their mean size), and too low in 16. On the same structures the error was 0.30 eV (55%) in rev-vdW-DF2, 0.28 eV (51%) in RPBE. RPBE has no dispersion term, so can put a state that dispersion binds, as it does a large adsorbed molecule, far too high. The methods' agreement is therefore also counted without it."], "members": [{"member": "(000-1), at a surface N atom, with one top atom in four uncovered", "r²SCAN+rVV10": 1.77, "HSE06-D3(BJ)": 1.95, "rev-vdW-DF2": 1.81, "RPBE": 1.77, "ωB97M-V": 2.12}, {"member": "(0001), at a surface Ga atom, with one top atom in four uncovered", "r²SCAN+rVV10": 1.88, "HSE06-D3(BJ)": 2.0, "rev-vdW-DF2": 1.94, "RPBE": 1.69, "ωB97M-V": 2.16}], "agreement": {"margin": 0.03, "all methods but RPBE": {"on_each_member's_sign": {"agree": 2, "disagree": 0}, "on_each_pair's_order": {"agree": 1, "disagree": 0}}, "all methods": {"on_each_member's_sign": {"agree": 2, "disagree": 0}, "on_each_pair's_order": {"agree": 0, "disagree": 1}}, "HSE06-D3(BJ) against r²SCAN+rVV10": {"on_each_member's_sign": {"agree": 2, "disagree": 0}, "on_each_pair's_order": {"agree": 1, "disagree": 0}, "mean_difference": 0.15, "mean_absolute_difference_as_percent_of_the_mean_size": 8.2, "mean_absolute_difference_in_changes_between_members_as_percent_of_their_mean_size": 54.5}, "rev-vdW-DF2 against r²SCAN+rVV10": {"on_each_member's_sign": {"agree": 2, "disagree": 0}, "on_each_pair's_order": {"agree": 1, "disagree": 0}, "mean_difference": 0.05, "mean_absolute_difference_as_percent_of_the_mean_size": 2.7, "mean_absolute_difference_in_changes_between_members_as_percent_of_their_mean_size": 18.2}, "ωB97M-V against r²SCAN+rVV10": {"on_each_member's_sign": {"agree": 2, "disagree": 0}, "on_each_pair's_order": {"agree": 1, "disagree": 0}, "mean_difference": 0.315, "mean_absolute_difference_as_percent_of_the_mean_size": 17.3, "mean_absolute_difference_in_changes_between_members_as_percent_of_their_mean_size": 63.6}, "RPBE against r²SCAN+rVV10": {"on_each_member's_sign": {"agree": 2, "disagree": 0}, "on_each_pair's_order": {"agree": 0, "disagree": 1}, "mean_difference": -0.095, "mean_absolute_difference_as_percent_of_the_mean_size": 5.2, "mean_absolute_difference_in_changes_between_members_as_percent_of_their_mean_size": 172.7}}}, {"quantity": "the saddle's energy from the gas, in eV", "methods_and_checks": ["Plane-wave PAW DFT on slabs in the DFT code, with no zero-point terms. A learned potential proposed the structures, r²SCAN+rVV10 converged them, and any other method is a single point on those. This sort of step hasn't been checked against measurements. Where 17 of our saddles' energies from the gas were set against experiments, mostly for small molecules on silicon and metals, r²SCAN+rVV10 was off by 0.38 eV on average (70% of their mean size), and too low in 16. On the same structures the error was 0.30 eV (55%) in rev-vdW-DF2, 0.28 eV (51%) in RPBE. RPBE has no dispersion term, so can put a state that dispersion binds, as it does a large adsorbed molecule, far too high. The methods' agreement is therefore also counted without it."], "members": [{"member": "(000-1), at a surface N atom, with one top atom in four uncovered", "r²SCAN+rVV10": 0.21, "HSE06-D3(BJ)": 0.27, "rev-vdW-DF2": 0.5, "RPBE": 1.11, "ωB97M-V": 0.62}, {"member": "(0001), at a surface Ga atom, with one top atom in four uncovered", "r²SCAN+rVV10": 0.03, "HSE06-D3(BJ)": 0.01, "rev-vdW-DF2": 0.34, "RPBE": 0.81, "ωB97M-V": 0.44}], "agreement": {"margin": 0.03, "all methods but RPBE": {"on_each_member's_sign": {"agree": 1, "disagree": 0, "too_close_to_tell": 1}, "on_each_pair's_order": {"agree": 1, "disagree": 0}}, "all methods": {"on_each_member's_sign": {"agree": 1, "disagree": 0, "too_close_to_tell": 1}, "on_each_pair's_order": {"agree": 1, "disagree": 0}}, "HSE06-D3(BJ) against r²SCAN+rVV10": {"on_each_member's_sign": {"agree": 1, "disagree": 0, "too_close_to_tell": 1}, "on_each_pair's_order": {"agree": 1, "disagree": 0}, "mean_difference": 0.02, "mean_absolute_difference_as_percent_of_the_mean_size": 33.3, "mean_absolute_difference_in_changes_between_members_as_percent_of_their_mean_size": 44.4}, "rev-vdW-DF2 against r²SCAN+rVV10": {"on_each_member's_sign": {"agree": 1, "disagree": 0, "too_close_to_tell": 1}, "on_each_pair's_order": {"agree": 1, "disagree": 0}, "mean_difference": 0.3, "mean_absolute_difference_as_percent_of_the_mean_size": 250.0, "mean_absolute_difference_in_changes_between_members_as_percent_of_their_mean_size": 11.1}, "ωB97M-V against r²SCAN+rVV10": {"on_each_member's_sign": {"agree": 1, "disagree": 0, "too_close_to_tell": 1}, "on_each_pair's_order": {"agree": 1, "disagree": 0}, "mean_difference": 0.41, "mean_absolute_difference_as_percent_of_the_mean_size": 341.7, "mean_absolute_difference_in_changes_between_members_as_percent_of_their_mean_size": 0.0}, "RPBE against r²SCAN+rVV10": {"on_each_member's_sign": {"agree": 1, "disagree": 0, "too_close_to_tell": 1}, "on_each_pair's_order": {"agree": 1, "disagree": 0}, "mean_difference": 0.84, "mean_absolute_difference_as_percent_of_the_mean_size": 700.0, "mean_absolute_difference_in_changes_between_members_as_percent_of_their_mean_size": 66.7}}}, {"quantity": "the adsorption energy, in eV", "methods_and_checks": ["Plane-wave PAW DFT on slabs in the DFT code, with no zero-point terms. A learned potential proposed the structures, r²SCAN+rVV10 converged them, and any other method is a single point on those. This sort of step hasn't been checked against measurements. Where 17 of our saddles' energies from the gas were set against experiments, mostly for small molecules on silicon and metals, r²SCAN+rVV10 was off by 0.38 eV on average (70% of their mean size), and too low in 16. On the same structures the error was 0.30 eV (55%) in rev-vdW-DF2, 0.28 eV (51%) in RPBE. RPBE has no dispersion term, so can put a state that dispersion binds, as it does a large adsorbed molecule, far too high. The methods' agreement is therefore also counted without it."], "members": [{"member": "(000-1), at a surface N atom, with one top atom in four uncovered", "r²SCAN+rVV10": -1.56, "HSE06-D3(BJ)": -1.68, "rev-vdW-DF2": -1.31, "RPBE": -0.67, "ωB97M-V": -1.5}, {"member": "(0001), at a surface Ga atom, with one top atom in four uncovered", "r²SCAN+rVV10": -1.84, "HSE06-D3(BJ)": -1.99, "rev-vdW-DF2": -1.6, "RPBE": -0.88, "ωB97M-V": -1.72}], "agreement": {"margin": 0.03, "all methods but RPBE": {"on_each_member's_sign": {"agree": 2, "disagree": 0}, "on_each_pair's_order": {"agree": 1, "disagree": 0}}, "all methods": {"on_each_member's_sign": {"agree": 2, "disagree": 0}, "on_each_pair's_order": {"agree": 1, "disagree": 0}}, "HSE06-D3(BJ) against r²SCAN+rVV10": {"on_each_member's_sign": {"agree": 2, "disagree": 0}, "on_each_pair's_order": {"agree": 1, "disagree": 0}, "mean_difference": -0.135, "mean_absolute_difference_as_percent_of_the_mean_size": 7.9, "mean_absolute_difference_in_changes_between_members_as_percent_of_their_mean_size": 10.7}, "rev-vdW-DF2 against r²SCAN+rVV10": {"on_each_member's_sign": {"agree": 2, "disagree": 0}, "on_each_pair's_order": {"agree": 1, "disagree": 0}, "mean_difference": 0.245, "mean_absolute_difference_as_percent_of_the_mean_size": 14.4, "mean_absolute_difference_in_changes_between_members_as_percent_of_their_mean_size": 3.6}, "ωB97M-V against r²SCAN+rVV10": {"on_each_member's_sign": {"agree": 2, "disagree": 0}, "on_each_pair's_order": {"agree": 1, "disagree": 0}, "mean_difference": 0.09, "mean_absolute_difference_as_percent_of_the_mean_size": 5.3, "mean_absolute_difference_in_changes_between_members_as_percent_of_their_mean_size": 21.4}, "RPBE against r²SCAN+rVV10": {"on_each_member's_sign": {"agree": 2, "disagree": 0}, "on_each_pair's_order": {"agree": 1, "disagree": 0}, "mean_difference": 0.925, "mean_absolute_difference_as_percent_of_the_mean_size": 54.4, "mean_absolute_difference_in_changes_between_members_as_percent_of_their_mean_size": 25.0}}}, {"quantity": "the reaction energy, in eV", "methods_and_checks": ["Plane-wave PAW DFT on slabs in the DFT code, with no zero-point terms. A learned potential proposed the structures, r²SCAN+rVV10 converged them, and any other method is a single point on those. This sort of step hasn't been checked against measurements. Where 17 of our saddles' energies from the gas were set against experiments, mostly for small molecules on silicon and metals, r²SCAN+rVV10 was off by 0.38 eV on average (70% of their mean size), and too low in 16. On the same structures the error was 0.30 eV (55%) in rev-vdW-DF2, 0.28 eV (51%) in RPBE. RPBE has no dispersion term, so can put a state that dispersion binds, as it does a large adsorbed molecule, far too high. The methods' agreement is therefore also counted without it."], "members": [{"member": "(000-1), at a surface N atom, with one top atom in four uncovered", "r²SCAN+rVV10": -1.04, "HSE06-D3(BJ)": -1.06, "rev-vdW-DF2": -0.57, "RPBE": 0.01, "ωB97M-V": -0.82}, {"member": "(0001), at a surface Ga atom, with one top atom in four uncovered", "r²SCAN+rVV10": -1.86, "HSE06-D3(BJ)": -1.91, "rev-vdW-DF2": -1.38, "RPBE": -0.68, "ωB97M-V": -1.63}], "agreement": {"margin": 0.03, "all methods but RPBE": {"on_each_member's_sign": {"agree": 2, "disagree": 0}, "on_each_pair's_order": {"agree": 1, "disagree": 0}}, "all methods": {"on_each_member's_sign": {"agree": 1, "disagree": 0, "too_close_to_tell": 1}, "on_each_pair's_order": {"agree": 1, "disagree": 0}}, "HSE06-D3(BJ) against r²SCAN+rVV10": {"on_each_member's_sign": {"agree": 2, "disagree": 0}, "on_each_pair's_order": {"agree": 1, "disagree": 0}, "mean_difference": -0.035, "mean_absolute_difference_as_percent_of_the_mean_size": 2.4, "mean_absolute_difference_in_changes_between_members_as_percent_of_their_mean_size": 3.7}, "rev-vdW-DF2 against r²SCAN+rVV10": {"on_each_member's_sign": {"agree": 2, "disagree": 0}, "on_each_pair's_order": {"agree": 1, "disagree": 0}, "mean_difference": 0.475, "mean_absolute_difference_as_percent_of_the_mean_size": 32.8, "mean_absolute_difference_in_changes_between_members_as_percent_of_their_mean_size": 1.2}, "ωB97M-V against r²SCAN+rVV10": {"on_each_member's_sign": {"agree": 2, "disagree": 0}, "on_each_pair's_order": {"agree": 1, "disagree": 0}, "mean_difference": 0.225, "mean_absolute_difference_as_percent_of_the_mean_size": 15.5, "mean_absolute_difference_in_changes_between_members_as_percent_of_their_mean_size": 1.2}, "RPBE against r²SCAN+rVV10": {"on_each_member's_sign": {"agree": 1, "disagree": 0, "too_close_to_tell": 1}, "on_each_pair's_order": {"agree": 1, "disagree": 0}, "mean_difference": 1.12, "mean_absolute_difference_as_percent_of_the_mean_size": 76.9, "mean_absolute_difference_in_changes_between_members_as_percent_of_their_mean_size": 15.9}}}]}